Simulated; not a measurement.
{"material": "amorphous Si₉₅K₅ oxide", "family": "silicate glasses and oxynitrides", "design": {"base": "Si", "second": "K", "second_percent": 5, "third": null, "third_percent": 0, "fourth": null, "fourth_percent": 0, "nitrogen": 0}, "nominal_atomic_percent": {"K": 1.71, "O": 65.81, "Si": 32.48}, "method": "One cell of this glass, which learned potentials quenched from the melt and DFT then relaxed. One cell's values scatter about the glass's. Springs kept the hot anions from pairing. So fast a quench leaves more disorder than a real glass has, and the composition may really crystallise or unmix. VASP then calculated the cells in r²SCAN+rVV10 at one k-point, without spin. A cell counts as relaxed if no force is over 0.15 eV/Å. A learned potential proposes how the ions follow a strain or a field, and directions in which it slides are pinned. That can leave one cell's modulus a fifth too high. The moduli are Voigt's averages, an upper bound. Neighbours are counted within 1.32 times the cation's usual distance to its three nearest anions, and their means are over the cations. The mean bond length averages each kind of bond's median. The formation energy is from the elements' crystals and molecules, whose runs had their own cutoff and k-meshes, with no correction. The electrons' responses are plain r²SCAN's. The spectrum is of independent electrons on a finer mesh, with the empty bands raised by HSE06's shift. Tauc's line is fitted where α is 30,000 to 200,000 per cm, and no gap is given where it ends well below the cells' lowest transitions. The index is at 633 nm, from ε∞ in a finite field, with that spectrum's dispersion.", "check_against_measurements": {"summary": "Against measurements on dense films and bulk glasses of oxides and oxynitrides, this method's mean error, and its root-mean-square error in a change, were: density 1% low and 5% (45 cases); Young's modulus 18% low and 21% (29 cases); index 1% high and 3% (34 cases); dielectric constant κ 3% low and 37% (76 cases); Tauc gap 13% low and 23% (31 cases, and 1 with no value). Over amorphous materials of all sorts, they were 1% high and 2% for 50 bond lengths, and 1% high and 13% for 53 coordination numbers. No formation energy or thermal conductivity was compared.", "properties": {"density": {"bar": "met", "least_change_taken_as_resolved": "12%"}, "Young's modulus": {"bar": "missed, with an error in a change of 21% (23% among films), against a bar of 11% and 64% for predicting no change", "least_change_taken_as_resolved": "26%"}, "refractive index": {"bar": "missed, with an error in a change of 4.1% among films, against a bar of 3.5% and 19% for predicting no change", "least_change_taken_as_resolved": "7%"}, "dielectric constant κ": {"bar": "missed, with an error in a change of 37% (45% among films), against a bar of 15% and 90% for predicting no change", "least_change_taken_as_resolved": "45%"}, "Tauc gap": {"bar": "missed, with an error in a change of 23%, against a bar of 9% and 39% for predicting no change", "least_change_taken_as_resolved": "26%"}, "mean bond length": {"bar": "missed, with an error in a change of 2.7% among films, against a bar of 2% and 22% for predicting no change", "least_change_taken_as_resolved": "4%"}, "mean coordination number": {"bar": "missed, with an error in a change of 13% (15% among films), against a bar of 10% and 69% for predicting no change", "least_change_taken_as_resolved": "17%"}}}, "atoms_in_the_cell": {"K": 2, "O": 65, "Si": 32}, "density_g_per_cm3": 2.145, "youngs_modulus_gpa": 62.438, "mean_coordination": 4.206, "mean_bond_length_angstrom": 1.764, "formation_energy_ev_per_atom": -2.968, "static_dielectric_constant": 4.179, "refractive_index": 1.446, "tauc_gap_ev": 7.828, "bulk_modulus_gpa": 43.235, "shear_modulus_gpa": 24.79, "electronic_dielectric_constant": 2.069, "hse06_gap_between_levels_at_gamma_ev": 5.866, "failures": [], "structure_from_the_learned_potential": {"cubic_cell_side_angstrom": 11.611, "positions_angstrom": {"K": [[8.345, 1.686, 4.247], [8.664, 8.618, 5.236]], "O": [[5.742, 0.126, 2.725], [9.674, 3.165, 11.389], [10.325, 5.533, 0.741], [2.269, 9.643, 8.805], [11.543, 10.722, 9.716], [10.857, 9.251, 3.508], [2.094, 6.776, 5.916], [8.477, 10.768, 10.773], [5.332, 0.977, 9.778], [5.97, 4.768, 1.467], [7.278, 2.302, 10.93], [0.148, 0.431, 7.595], [9.535, 0.824, 8.94], [1.336, 10.787, 2.919], [3.584, 5.369, 0.811], [3.593, 9.449, 2.31], [0.683, 4.582, 5.757], [9.482, 5.346, 9.836], [4.961, 7.127, 2.194], [10.978, 7.02, 5.984], [3.427, 9.043, 6.585], [6.573, 9.184, 9.988], [2.411, 3.054, 9.867], [3.829, 7.886, 4.356], [7.525, 10.299, 1.541], [4.562, 1.49, 7.276], [0.358, 8.206, 1.384], [0.572, 8.394, 10.388], [5.977, 9.183, 3.395], [8.969, 0.894, 0.955], [6.598, 3.843, 3.797], [6.999, 0.629, 7.765], [6.997, 6.77, 9.175], [5.157, 1.786, 0.689], [9.361, 0.37, 6.454], [11.483, 11.211, 5.075], [2.312, 2.535, 6.274], [1.923, 10.062, 0.442], [0.498, 3.308, 8.025], [4.46, 2.298, 3.158], [11.305, 2.147, 5.746], [5.074, 7.105, 10.99], [4.2, 4.888, 3.388], [10.151, 10.161, 1.138], [8.083, 6.531, 11.486], [4.721, 10.678, 8.139], [4.706, 3.404, 5.53], [9.288, 7.013, 8.098], [7.871, 10.855, 4.129], [8.264, 5.564, 2.43], [0.195, 1.679, 9.999], [4.97, 3.511, 10.282], [7.968, 3.026, 1.792], [0.192, 4.288, 10.499], [0.395, 6.197, 7.954], [2.587, 7.551, 0.03], [8.423, 10.135, 8.259], [4.575, 8.136, 8.722], [3.863, 3.966, 7.9], [9.077, 8.303, 10.124], [11.408, 8.777, 7.934], [3.278, 0.385, 1.731], [3.278, 5.559, 9.866], [1.483, 9.098, 4.89], [9.424, 7.744, 1.94]], "Si": [[4.674, 1.12, 2.068], [8.573, 6.739, 9.754], [0.68, 9.402, 9.142], [10.303, 4.613, 11.011], [3.649, 4.031, 9.503], [11.136, 0.533, 9.107], [5.419, 0.514, 8.238], [6.832, 10.536, 3.013], [3.84, 2.831, 6.754], [8.143, 9.551, 9.782], [0.822, 3.117, 9.602], [3.62, 6.426, 11.187], [2.697, 8.199, 5.443], [8.472, 2.33, 0.407], [3.739, 9.387, 8.116], [0.701, 6.089, 6.336], [8.534, 0.099, 7.864], [5.672, 2.156, 10.829], [0.808, 3.128, 6.456], [1.358, 8.554, 0.165], [10.592, 8.839, 1.954], [10.777, 7.283, 7.647], [8.985, 6.377, 1.185], [0.502, 10.085, 4.107], [8.772, 10.91, 0.734], [4.598, 8.435, 3.057], [10.974, 0.61, 6.2], [2.538, 10.578, 1.851], [4.654, 5.564, 1.984], [4.97, 3.588, 3.972], [7.232, 4.339, 2.36], [5.827, 7.761, 9.714]]}}, "structure_relaxed_by_dft": {"cubic_cell_side_angstrom": 11.601, "positions_angstrom": {"K": [[8.372, 1.704, 4.244], [8.658, 8.623, 5.218]], "O": [[5.754, 0.138, 2.693], [9.679, 3.157, 11.382], [10.315, 5.535, 0.736], [2.257, 9.631, 8.813], [11.515, 10.706, 9.726], [10.849, 9.236, 3.516], [2.095, 6.764, 5.902], [8.488, 10.755, 10.762], [5.325, 0.985, 9.772], [5.953, 4.761, 1.451], [7.279, 2.303, 10.917], [0.15, 0.421, 7.602], [9.521, 0.83, 8.937], [1.328, 10.769, 2.91], [3.561, 5.367, 0.81], [3.575, 9.434, 2.289], [0.668, 4.577, 5.752], [9.466, 5.325, 9.828], [4.957, 7.125, 2.182], [10.967, 7.023, 5.973], [3.426, 9.016, 6.596], [6.582, 9.164, 9.996], [2.422, 3.046, 9.864], [3.834, 7.889, 4.348], [7.535, 10.275, 1.537], [4.549, 1.485, 7.269], [0.369, 8.191, 1.395], [0.55, 8.37, 10.381], [5.965, 9.193, 3.379], [8.966, 0.891, 0.957], [6.586, 3.845, 3.789], [6.986, 0.613, 7.761], [6.988, 6.753, 9.166], [5.149, 1.805, 0.683], [9.353, 0.358, 6.453], [11.485, 11.194, 5.085], [2.305, 2.526, 6.263], [1.905, 10.062, 0.424], [0.502, 3.308, 8.025], [4.45, 2.296, 3.157], [11.29, 2.14, 5.752], [5.078, 7.083, 10.994], [4.191, 4.89, 3.382], [10.164, 10.155, 1.141], [8.067, 6.52, 11.473], [4.703, 10.668, 8.147], [4.698, 3.406, 5.525], [9.28, 6.998, 8.092], [7.87, 10.862, 4.123], [8.245, 5.564, 2.423], [0.199, 1.676, 10.0], [4.982, 3.531, 10.264], [7.955, 3.027, 1.783], [0.205, 4.289, 10.496], [0.4, 6.202, 7.946], [2.595, 7.563, 0.017], [8.424, 10.118, 8.254], [4.569, 8.131, 8.737], [3.85, 3.966, 7.887], [9.082, 8.282, 10.122], [11.388, 8.78, 7.922], [3.277, 0.386, 1.726], [3.267, 5.562, 9.848], [1.489, 9.091, 4.895], [9.413, 7.742, 1.934]], "Si": [[4.671, 1.129, 2.058], [8.566, 6.721, 9.742], [0.666, 9.391, 9.142], [10.303, 4.604, 11.001], [3.651, 4.034, 9.49], [11.121, 0.529, 9.114], [5.405, 0.512, 8.233], [6.832, 10.537, 3.001], [3.832, 2.828, 6.745], [8.152, 9.535, 9.778], [0.831, 3.111, 9.602], [3.612, 6.422, 11.174], [2.703, 8.187, 5.44], [8.472, 2.326, 0.405], [3.727, 9.374, 8.125], [0.698, 6.086, 6.324], [8.523, 0.095, 7.861], [5.671, 2.169, 10.815], [0.804, 3.124, 6.453], [1.352, 8.546, 0.16], [10.59, 8.828, 1.96], [10.766, 7.282, 7.635], [8.972, 6.374, 1.181], [0.507, 10.073, 4.109], [8.779, 10.896, 0.734], [4.592, 8.436, 3.04], [10.967, 0.602, 6.206], [2.527, 10.574, 1.834], [4.641, 5.563, 1.976], [4.958, 3.589, 3.968], [7.215, 4.335, 2.351], [5.824, 7.747, 9.718]]}}, "run_times": ["melt and quench on the learned potential PET-MAD-S 1.6 (with VASP's single points, to correct its pressure), 4 runs (99 to 102 atoms): 3,650 to 4,857 s each on 4 vCPUs (Intel Xeon).", "r²SCAN+rVV10 relaxation in VASP, 6 runs (99 to 102 atoms): 294 to 1,036 s each on 16 vCPUs (AMD EPYC, Intel Xeon).", "r²SCAN response to a field in VASP, 4 runs (99 to 102 atoms): 827 to 2,275 s each on 16 vCPUs (AMD EPYC, Intel Xeon).", "r²SCAN+rVV10 force constants in VASP, 4 runs (99 to 102 atoms): 546 to 1,060 s each on 16 vCPUs (AMD EPYC, Intel Xeon).", "r²SCAN+rVV10 elastic constants in VASP, 6 runs (99 to 102 atoms): 602 to 1,216 s each on 16 vCPUs (AMD EPYC, Intel Xeon).", "HSE06 levels in VASP, 4 runs (99 to 102 atoms): 137 to 209 s each on 16 vCPUs (AMD EPYC, Intel Xeon).", "r²SCAN optical spectrum in VASP, 4 runs (99 to 102 atoms): 379 to 1,182 s each on 16 vCPUs (AMD EPYC, Intel Xeon).", "melt and quench on the learned potential PET-MAD-S 1.6, 2 runs (99 atoms): 3,939 to 9,451 s each on 4 vCPUs (AMD EPYC, Intel Xeon).", "r²SCAN response to a field in VASP (again, by damped steps, as the Born charges had missed their sum rule) (99 atoms): 2,559 s on 16 vCPUs (AMD EPYC)."]}